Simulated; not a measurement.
{"material": "amorphous Si₀.₈Al₀.₂O₁.₉ on monolayer MoTe₂", "family": "amorphous insulators on monolayer channels", "design": {"channel": "MoTe2", "host": "Si", "guest": "Al", "share": 0.2, "nitrogen": 0}, "what": "one periodic stack of amorphous Si₀.₈Al₀.₂O₁.₉ and monolayer MoTe₂, with two interfaces", "formula": "Al12Mo12H8O118Si48Te24", "method": "A stack is periodic, with one perfect trigonal prismatic sheet of 12 formula units between the two faces of a film of the insulator. The film was melted and quenched alone by the learned potential PET-MAD, with every mass set to 25 u, and four hydrogens on each face, which extra anions balance (two H₂O in an oxide). Restraints kept it within 21 Å, the anions apart, and each hydrogen on an anion near its face. That potential, with D3's dispersion, laid the sheet on the film and set the stack's height. Then r²SCAN+rVV10 relaxed its atoms for up to about eight steps at Γ, and r²SCAN at one other k-point lined up the sheet and the film's middle by the potentials at their atoms. The insulator's edges are medians over 6 cells of the glass alone, which PET-MAD quenched and r²SCAN relaxed. They are from PBE0 with 1/ε∞ of exact exchange, in one snapshot of PET-MAD's zero-point and 300 K vibrations. The sheet is cut from the 2H crystal, as r²SCAN+rVV10 relaxes that. Its edges are the free sheet's in HSE06, each moved as spin–orbit coupling moves r²SCAN's. The code is our DFT code, but for the crystal, the spin–orbit shifts and the glass's ε∞, which are VASP's.", "check_against_measurements": {"summary": "This method failed its check, against 20 barriers for holes by photoemission on MoS₂ and WS₂ of one or more layers. A change of insulator was 1.31 eV off (root mean square), where 0.5 was allowed and predicting no change gives 1.28. The values were 1.0 eV off, and the worst, one each of TiO₂ and ZnO, 2.5 eV. Three changes of channel on silica were 0.95 eV off, against 0.57. Six conduction edges by internal photoemission were from 0.4 eV too low to 1.4 eV too high. These figures are from before hydrogen was tethered to the anions in the melt. The channel's gap, which the barrier for electrons subtracts, is unchecked, as are the density, the permittivity and the bonds.", "properties": {}}, "caveats": ["The barriers rest on the dipoles of the film's faces, which the potential and the assumed amount of hydrogen set, and the standard errors leave that out. The potential feels no long-range field, and nothing keeps a film unpolarised. So a stack's barriers are for the film's middle, between faces whose own can differ by 2 eV. An insulator that is grown on a sheet may meet it quite differently, and its screening of the sheet's gap isn't included.", "A stack has a gap if r²SCAN gives it over 0.3 eV at its one k-point. The others are averaged in, and the mean is unsound if they are the majority.", "By our own rule, a cell is partly crystallised if its cations' strongest Bragg peak is over half a perfect crystal's. Glassy ones have 0.15 to 0.4 of it, and some lie between.", "The hybrid's gaps of these glasses can miss those of real films by about 2 eV either way. Silica's is 9.9 eV against a measured 8.9 (Afanas'ev and Stesmans, 2000).", "The quick quench leaves defects in some films, such as molecules of water, or silicon with under four anions."], "against_photoemission": "This very pair wasn't compared. In the check's SiO₂ on multilayer MoTe₂, the insulator's conduction edge over the channel's valence edge is 0.28 eV below one group's measured value. This design may miss by another amount.", "this_stack": {"electron_barrier_ev": 3.222, "hole_barrier_ev": 4.383, "r2scan_gap_at_one_k_point_ev": 1.509}, "mean_of_all_stacks": {"electron_barrier_ev": 2.164, "hole_barrier_ev": 5.44, "percent_with_a_gap": 100.0}, "partly_crystallised": false, "strongest_bragg_peak_of_the_cations": 0.226, "closest_pair_across_without_hydrogen": {"atoms": "Te–Si", "angstrom": 2.65}, "hydrogens_on_no_anion": 0, "oxygens_with_two_or_more_hydrogens": 0, "silicons_with_under_four_anions": 2, "quench_ps": 14.4, "structure_from_learned_potential": {"lattice_angstrom": [[12.271, 0.0, 0.0], [-6.135, 10.627, 0.0], [0.0, 0.0, 28.344]], "sites_fractional": [["Mo", 0.1341, 0.6698, 0.0579], ["Te", 0.8013, 0.33, 0.9935], ["Te", 0.7989, 0.3311, 0.1217], ["Mo", 0.3012, 0.9977, 0.0567], ["Te", 0.9674, 0.6649, 0.9933], ["Te", 0.9661, 0.665, 0.1208], ["Mo", 0.1347, 0.1654, 0.0582], ["Te", 0.8014, 0.8319, 0.994], ["Te", 0.8014, 0.8296, 0.1212], ["Mo", 0.3055, 0.4984, 0.0584], ["Te", 0.967, 0.1637, 0.9951], ["Te", 0.9674, 0.1632, 0.122], ["Mo", 0.4679, 0.8311, 0.0573], ["Te", 0.1325, 0.498, 0.0001], ["Te", 0.135, 0.4992, 0.1207], ["Mo", 0.467, 0.3305, 0.057], ["Te", 0.1341, 0.9993, 0.9937], ["Te", 0.135, 0.9972, 0.1205], ["Mo", 0.6349, 0.665, 0.0574], ["Te", 0.3007, 0.3307, 0.9942], ["Te", 0.3029, 0.3313, 0.1215], ["Mo", 0.8018, 0.9972, 0.0583], ["Te", 0.4684, 0.665, 0.9944], ["Te", 0.47, 0.666, 0.1212], ["Mo", 0.6354, 0.1655, 0.0575], ["Te", 0.3014, 0.8313, 0.9933], ["Te", 0.3029, 0.8327, 0.1201], ["Mo", 0.8019, 0.4972, 0.0572], ["Te", 0.4686, 0.1645, 0.9937], ["Te", 0.4676, 0.1643, 0.1203], ["Mo", 0.9677, 0.8311, 0.0571], ["Te", 0.6351, 0.4976, 0.9941], ["Te", 0.6335, 0.4966, 0.1199], ["Mo", 0.9626, 0.327, 0.059], ["Te", 0.6359, 0.9981, 0.9943], ["Te", 0.6342, 0.9979, 0.1208], ["Si", 0.9, 0.9527, 0.6222], ["Si", 0.898, 0.326, 0.7046], ["O", 0.4922, 0.9274, 0.5399], ["O", 0.4195, 0.6782, 0.2844], ["Si", 0.8497, 0.6516, 0.5419], ["O", 0.2505, 0.4799, 0.9052], ["O", 0.0121, 0.0808, 0.7713], ["O", 0.7615, 0.9315, 0.334], ["Al", 0.2557, 0.4002, 0.7026], ["O", 0.8134, 0.3036, 0.8523], ["O", 0.8086, 0.2134, 0.4351], ["Si", 0.3528, 0.3226, 0.4928], ["O", 0.6505, 0.5625, 0.6873], ["Si", 0.6703, 0.9866, 0.3352], ["O", 0.9445, 0.8285, 0.4443], ["O", 0.5599, 0.0686, 0.7058], ["Si", 0.4793, 0.5899, 0.2998], ["O", 0.6372, 0.2742, 0.4352], ["O", 0.4744, 0.3449, 0.4617], ["O", 0.9482, 0.206, 0.5095], ["O", 0.1418, 0.5655, 0.7991], ["O", 0.9824, 0.2553, 0.7156], ["O", 0.905, 0.0411, 0.579], ["O", 0.9944, 0.3246, 0.9096], ["Al", 0.9451, 0.9564, 0.7249], ["O", 0.7402, 0.8326, 0.6177], ["Si", 0.1186, 0.7722, 0.5049], ["O", 0.7805, 0.7779, 0.2712], ["O", 0.202, 0.5012, 0.7164], ["Si", 0.0714, 0.4434, 0.3881], ["O", 0.6158, 0.435, 0.3845], ["Si", 0.5526, 0.0729, 0.5595], ["O", 0.2184, 0.2648, 0.3698], ["O", 0.0758, 0.942, 0.7075], ["O", 0.3324, 0.1368, 0.7161], ["O", 0.0787, 0.7087, 0.4525], ["O", 0.9704, 0.3294, 0.3564], ["O", 0.1796, 0.2751, 0.6638], ["O", 0.1304, 0.6928, 0.2223], ["Si", 0.1675, 0.324, 0.6127], ["Si", 0.0868, 0.8908, 0.3271], ["Si", 0.7535, 0.4954, 0.3611], ["O", 0.0999, 0.8415, 0.2756], ["O", 0.3798, 0.8393, 0.4486], ["O", 0.335, 0.9737, 0.3915], ["Si", 0.0799, 0.6198, 0.8356], ["O", 0.4818, 0.5254, 0.9015], ["O", 0.4352, 0.0932, 0.5651], ["Si", 0.5453, 0.6285, 0.4018], ["Si", 0.866, 0.6308, 0.7935], ["O", 0.5671, 0.7201, 0.6881], ["O", 0.2975, 0.8039, 0.291], ["Al", 0.1039, 0.6158, 0.6739], ["O", 0.806, 0.761, 0.5378], ["Si", 0.9547, 0.2441, 0.4554], ["O", 0.3079, 0.9467, 0.2235], ["O", 0.7193, 0.1283, 0.3405], ["O", 0.5641, 0.337, 0.7256], ["Si", 0.1216, 0.8507, 0.7962], ["Si", 0.6872, 0.7476, 0.5655], ["O", 0.3635, 0.4521, 0.3126], ["O", 0.632, 0.8231, 0.5354], ["Al", 0.0639, 0.8399, 0.6525], ["O", 0.2094, 0.4729, 0.3725], ["Si", 0.5497, 0.5913, 0.7122], ["Si", 0.3768, 0.5438, 0.8719], ["O", 0.1679, 0.6055, 0.6203], ["O", 0.9828, 0.887, 0.6151], ["O", 0.1574, 0.7745, 0.8344], ["O", 0.8645, 0.6034, 0.3978], ["O", 0.9494, 0.0224, 0.8649], ["O", 0.1365, 0.5009, 0.5367], ["Si", 0.6193, 0.831, 0.6514], ["O", 0.816, 0.8366, 0.7507], ["Al", 0.8126, 0.6812, 0.4468], ["Si", 0.3701, 0.7166, 0.4249], ["O", 0.7693, 0.5877, 0.2225], ["O", 0.5707, 0.6193, 0.5824], ["O", 0.9044, 0.0244, 0.2613], ["Si", 0.6891, 0.4632, 0.7086], ["O", 0.2256, 0.7448, 0.5235], ["O", 0.5785, 0.0423, 0.4261], ["Si", 0.1102, 0.4577, 0.9072], ["Al", 0.8709, 0.5305, 0.6282], ["O", 0.4906, 0.1451, 0.7846], ["Si", 0.2907, 0.0764, 0.3834], ["O", 0.0011, 0.6774, 0.6557], ["O", 0.5925, 0.6243, 0.7667], ["O", 0.7568, 0.4323, 0.6679], ["O", 0.4135, 0.4723, 0.7095], ["O", 0.9647, 0.9084, 0.3297], ["O", 0.5687, 0.5742, 0.2616], ["O", 0.0985, 0.5746, 0.8881], ["O", 0.1794, 0.1986, 0.8383], ["O", 0.0952, 0.9532, 0.8234], ["O", 0.5674, 0.6618, 0.345], ["O", 0.053, 0.3538, 0.6099], ["Si", 0.6589, 0.0919, 0.665], ["Si", 0.0235, 0.6704, 0.4002], ["Si", 0.0689, 0.4851, 0.5899], ["Si", 0.7136, 0.7477, 0.7893], ["O", 0.9649, 0.2453, 0.8079], ["O", 0.0579, 0.5675, 0.3814], ["O", 0.8029, 0.5821, 0.4918], ["O", 0.7161, 0.1132, 0.79], ["Al", 0.0641, 0.9569, 0.4698], ["O", 0.238, 0.9265, 0.7607], ["Si", 0.2826, 0.3128, 0.8052], ["O", 0.2682, 0.6075, 0.459], ["O", 0.7963, 0.5858, 0.5905], ["Si", 0.4262, 0.981, 0.4348], ["O", 0.6721, 0.6565, 0.4254], ["Si", 0.2471, 0.6262, 0.515], ["O", 0.6489, 0.8169, 0.8155], ["Si", 0.06, 0.0611, 0.827], ["Si", 0.1516, 0.1996, 0.4196], ["O", 0.0058, 0.1666, 0.4224], ["O", 0.4168, 0.0728, 0.4714], ["Si", 0.2101, 0.8215, 0.2526], ["Si", 0.7187, 0.626, 0.2688], ["O", 0.7566, 0.5748, 0.315], ["O", 0.4789, 0.9162, 0.7996], ["O", 0.9771, 0.4619, 0.6822], ["O", 0.2287, 0.9224, 0.6612], ["O", 0.6802, 0.9701, 0.6704], ["O", 0.21, 0.029, 0.3353], ["O", 0.3898, 0.2872, 0.7885], ["O", 0.0383, 0.392, 0.4426], ["O", 0.176, 0.0734, 0.4216], ["O", 0.5269, 0.8998, 0.3256], ["O", 0.7858, 0.6869, 0.8207], ["O", 0.3007, 0.4532, 0.6071], ["Al", 0.5677, 0.0658, 0.7678], ["O", 0.6214, 0.0916, 0.6092], ["O", 0.3938, 0.4518, 0.5175], ["O", 0.1922, 0.7008, 0.722], ["Si", 0.2316, 0.9894, 0.7102], ["O", 0.4192, 0.6856, 0.8609], ["O", 0.0783, 0.7896, 0.3652], ["O", 0.7892, 0.2212, 0.6717], ["Si", 0.3023, 0.4172, 0.3651], ["O", 0.8507, 0.3393, 0.7573], ["Al", 0.4143, 0.5355, 0.5672], ["Al", 0.8151, 0.2714, 0.3682], ["Si", 0.2366, 0.6173, 0.7514], ["O", 0.4171, 0.2112, 0.3848], ["O", 0.1791, 0.9282, 0.5003], ["O", 0.7806, 0.5313, 0.7544], ["O", 0.0351, 0.0542, 0.5021], ["O", 0.3364, 0.717, 0.3692], ["O", 0.1897, 0.3066, 0.7605], ["Al", 0.3317, 0.072, 0.5209], ["Si", 0.0084, 0.1329, 0.5406], ["O", 0.0045, 0.7279, 0.5404], ["O", 0.9918, 0.751, 0.7705], ["O", 0.9347, 0.4747, 0.5855], ["Si", 0.505, 0.8119, 0.5574], ["O", 0.4188, 0.4881, 0.4019], ["Si", 0.3901, 0.7686, 0.3175], ["Si", 0.0326, 0.2281, 0.7625], ["O", 0.3807, 0.6858, 0.7668], ["O", 0.3052, 0.1945, 0.5208], ["Al", 0.4904, 0.7746, 0.8096], ["O", 0.3856, 0.6694, 0.5419], ["O", 0.7831, 0.386, 0.3513], ["O", 0.9314, 0.5757, 0.8298], ["O", 0.5042, 0.7231, 0.4259], ["O", 0.9116, 0.0073, 0.6735], ["O", 0.5093, 0.8041, 0.6139], ["O", 0.6534, 0.1535, 0.5149], ["Si", 0.534, 0.3137, 0.4183], ["O", 0.1349, 0.2257, 0.5689], ["Si", 0.6624, 0.1685, 0.4588], ["Si", 0.8562, 0.9091, 0.2984], ["O", 0.2316, 0.2972, 0.4595], ["O", 0.3355, 0.4495, 0.827], ["Si", 0.8294, 0.2496, 0.8028], ["Si", 0.4486, 0.2243, 0.7529], ["H", 0.8486, 0.59, 0.2257], ["H", 0.2719, 0.9884, 0.206], ["H", 0.9197, 0.0097, 0.2293], ["H", 0.1745, 0.6559, 0.2071], ["H", 0.3908, 0.8908, 0.796], ["H", 0.8759, 0.3131, 0.8762], ["H", 0.9197, 0.0813, 0.8688], ["H", 0.5612, 0.5567, 0.8856]]}, "structure_after_r2scan": {"lattice_angstrom": [[12.271, 0.0, 0.0], [-6.135, 10.627, 0.0], [0.0, 0.0, 28.344]], "sites_fractional": [["Mo", 0.1212, 0.674, 0.0561], ["Te", 0.7884, 0.3213, 0.9901], ["Te", 0.7872, 0.3224, 0.1233], ["Mo", 0.3037, 0.9893, 0.0562], ["Te", 0.9535, 0.6564, 0.9898], ["Te", 0.9548, 0.656, 0.1222], ["Mo", 0.1213, 0.1718, 0.0575], ["Te", 0.7878, 0.8225, 0.9907], ["Te", 0.7883, 0.8209, 0.1233], ["Mo", 0.3055, 0.4891, 0.0569], ["Te", 0.9533, 0.1534, 0.9911], ["Te", 0.9543, 0.1545, 0.1238], ["Mo", 0.4405, 0.808, 0.0568], ["Te", 0.1198, 0.4888, 0.0032], ["Te", 0.1218, 0.4903, 0.1148], ["Mo", 0.4392, 0.3068, 0.0563], ["Te", 0.1212, 0.9903, 0.9986], ["Te", 0.1221, 0.989, 0.1145], ["Mo", 0.622, 0.6701, 0.0571], ["Te", 0.2872, 0.3211, 0.9905], ["Te", 0.2896, 0.3228, 0.1232], ["Mo", 0.8032, 0.988, 0.0577], ["Te", 0.4567, 0.6579, 0.9915], ["Te", 0.4557, 0.6561, 0.1231], ["Mo", 0.6221, 0.1714, 0.0568], ["Te", 0.2899, 0.8235, 0.9897], ["Te", 0.2892, 0.8224, 0.1214], ["Mo", 0.8043, 0.4885, 0.0566], ["Te", 0.4557, 0.1561, 0.9901], ["Te", 0.4547, 0.156, 0.1223], ["Mo", 0.9395, 0.8071, 0.0567], ["Te", 0.6228, 0.4887, 0.9985], ["Te", 0.6207, 0.487, 0.1144], ["Mo", 0.9365, 0.304, 0.0574], ["Te", 0.6227, 0.9894, 0.9988], ["Te", 0.6216, 0.9895, 0.1151], ["Si", 0.9026, 0.9528, 0.6221], ["Si", 0.9009, 0.3273, 0.7045], ["O", 0.4991, 0.9309, 0.539], ["O", 0.4237, 0.6834, 0.2856], ["Si", 0.853, 0.6509, 0.543], ["O", 0.2506, 0.486, 0.9066], ["O", 0.0121, 0.0806, 0.7706], ["O", 0.764, 0.9358, 0.3298], ["Al", 0.2565, 0.4008, 0.7038], ["O", 0.8139, 0.3015, 0.8519], ["O", 0.813, 0.2173, 0.4357], ["Si", 0.358, 0.3258, 0.4928], ["O", 0.6526, 0.5636, 0.6867], ["Si", 0.6736, 0.9911, 0.3336], ["O", 0.9468, 0.8294, 0.4457], ["O", 0.5593, 0.0687, 0.7051], ["Si", 0.485, 0.5969, 0.3013], ["O", 0.6411, 0.2763, 0.4342], ["O", 0.4789, 0.3464, 0.4615], ["O", 0.9515, 0.2072, 0.5096], ["O", 0.1441, 0.5655, 0.8005], ["O", 0.9851, 0.2562, 0.7149], ["O", 0.9062, 0.0389, 0.5781], ["O", 0.9953, 0.3251, 0.9075], ["Al", 0.9461, 0.9568, 0.7245], ["O", 0.7425, 0.8334, 0.6179], ["Si", 0.1219, 0.7743, 0.5063], ["O", 0.7937, 0.7838, 0.2696], ["O", 0.2012, 0.5006, 0.7173], ["Si", 0.0754, 0.4473, 0.3889], ["O", 0.6198, 0.4382, 0.3843], ["Si", 0.5563, 0.075, 0.5598], ["O", 0.2231, 0.2688, 0.3703], ["O", 0.0772, 0.9429, 0.7073], ["O", 0.3327, 0.1385, 0.7162], ["O", 0.0809, 0.7091, 0.4543], ["O", 0.974, 0.3338, 0.3573], ["O", 0.1838, 0.2783, 0.6637], ["O", 0.126, 0.6882, 0.2252], ["Si", 0.1707, 0.3252, 0.6126], ["Si", 0.0876, 0.8923, 0.3287], ["Si", 0.7581, 0.5005, 0.361], ["O", 0.0953, 0.8359, 0.2783], ["O", 0.3817, 0.8427, 0.4498], ["O", 0.3402, 0.9773, 0.3917], ["Si", 0.0808, 0.6197, 0.8367], ["O", 0.4758, 0.5185, 0.9017], ["O", 0.4367, 0.0915, 0.5657], ["Si", 0.548, 0.6318, 0.4038], ["Si", 0.8681, 0.6309, 0.7927], ["O", 0.5697, 0.7216, 0.6881], ["O", 0.2981, 0.8071, 0.2919], ["Al", 0.1079, 0.6165, 0.6745], ["O", 0.8078, 0.7593, 0.5382], ["Si", 0.9588, 0.2472, 0.4557], ["O", 0.2992, 0.9459, 0.2249], ["O", 0.7239, 0.1326, 0.3407], ["O", 0.5643, 0.3379, 0.7251], ["Si", 0.1215, 0.8492, 0.7952], ["Si", 0.6901, 0.7481, 0.566], ["O", 0.3695, 0.4581, 0.3139], ["O", 0.6366, 0.8243, 0.5354], ["Al", 0.0651, 0.8397, 0.6532], ["O", 0.2132, 0.4767, 0.3732], ["Si", 0.5516, 0.5918, 0.712], ["Si", 0.3743, 0.543, 0.8726], ["O", 0.1721, 0.6053, 0.6209], ["O", 0.9841, 0.8857, 0.6151], ["O", 0.1578, 0.7747, 0.8338], ["O", 0.8675, 0.6057, 0.3991], ["O", 0.9491, 0.0234, 0.8642], ["O", 0.1408, 0.5027, 0.5369], ["Si", 0.6222, 0.8327, 0.6518], ["O", 0.8159, 0.835, 0.7487], ["Al", 0.815, 0.6824, 0.4485], ["Si", 0.3734, 0.7208, 0.4258], ["O", 0.7661, 0.5828, 0.2229], ["O", 0.5733, 0.6197, 0.5824], ["O", 0.92, 0.0329, 0.2613], ["Si", 0.6901, 0.4634, 0.7082], ["O", 0.229, 0.747, 0.5251], ["O", 0.5818, 0.0449, 0.4275], ["Si", 0.1088, 0.4605, 0.9105], ["Al", 0.8752, 0.5293, 0.6293], ["O", 0.4919, 0.1465, 0.7842], ["Si", 0.2946, 0.0789, 0.3832], ["O", 0.0047, 0.6774, 0.6556], ["O", 0.5939, 0.623, 0.7666], ["O", 0.7571, 0.431, 0.6677], ["O", 0.4148, 0.4744, 0.7083], ["O", 0.9673, 0.913, 0.3319], ["O", 0.5757, 0.5835, 0.2635], ["O", 0.097, 0.5771, 0.8896], ["O", 0.1802, 0.1958, 0.8375], ["O", 0.0914, 0.9502, 0.8217], ["O", 0.5708, 0.6671, 0.3474], ["O", 0.0551, 0.3535, 0.6094], ["Si", 0.6609, 0.0933, 0.6652], ["Si", 0.0264, 0.6732, 0.4018], ["Si", 0.0728, 0.4861, 0.5901], ["Si", 0.7156, 0.748, 0.7885], ["O", 0.9667, 0.2457, 0.8073], ["O", 0.063, 0.5724, 0.3824], ["O", 0.8074, 0.5819, 0.4927], ["O", 0.7185, 0.1156, 0.7875], ["Al", 0.0677, 0.9584, 0.4702], ["O", 0.2395, 0.9274, 0.7604], ["Si", 0.2827, 0.3129, 0.8056], ["O", 0.2703, 0.6111, 0.4594], ["O", 0.7995, 0.5849, 0.5915], ["Si", 0.4296, 0.9846, 0.4357], ["O", 0.6735, 0.657, 0.428], ["Si", 0.2506, 0.6289, 0.5155], ["O", 0.6514, 0.8181, 0.8141], ["Si", 0.0589, 0.0597, 0.8265], ["Si", 0.1554, 0.2019, 0.4198], ["O", 0.01, 0.1704, 0.4224], ["O", 0.4182, 0.0767, 0.4716], ["Si", 0.2062, 0.8191, 0.2537], ["Si", 0.7252, 0.6314, 0.2686], ["O", 0.762, 0.5834, 0.3163], ["O", 0.4812, 0.9171, 0.7991], ["O", 0.9783, 0.4622, 0.6805], ["O", 0.2301, 0.9225, 0.6612], ["O", 0.6833, 0.972, 0.6706], ["O", 0.2129, 0.0302, 0.3355], ["O", 0.392, 0.2908, 0.7884], ["O", 0.0429, 0.3952, 0.4434], ["O", 0.1796, 0.0754, 0.4216], ["O", 0.5296, 0.9055, 0.3252], ["O", 0.7894, 0.689, 0.8196], ["O", 0.3021, 0.4541, 0.605], ["Al", 0.568, 0.0661, 0.7673], ["O", 0.6263, 0.0934, 0.6091], ["O", 0.4001, 0.4573, 0.5158], ["O", 0.1931, 0.7004, 0.7232], ["Si", 0.2336, 0.9906, 0.7102], ["O", 0.4225, 0.6858, 0.8607], ["O", 0.0816, 0.7954, 0.3684], ["O", 0.7907, 0.2224, 0.6721], ["Si", 0.3065, 0.4215, 0.3659], ["O", 0.8563, 0.3433, 0.7571], ["Al", 0.4178, 0.5372, 0.5663], ["Al", 0.8185, 0.2761, 0.3681], ["Si", 0.2376, 0.617, 0.7528], ["O", 0.4206, 0.2145, 0.3842], ["O", 0.1823, 0.9301, 0.501], ["O", 0.7814, 0.5309, 0.7539], ["O", 0.04, 0.0573, 0.5018], ["O", 0.3417, 0.7226, 0.37], ["O", 0.1907, 0.305, 0.7602], ["Al", 0.3349, 0.0749, 0.5216], ["Si", 0.011, 0.1334, 0.5407], ["O", 0.0079, 0.7303, 0.5418], ["O", 0.9933, 0.7492, 0.7686], ["O", 0.9396, 0.4777, 0.5848], ["Si", 0.5101, 0.8148, 0.5571], ["O", 0.4218, 0.4912, 0.4033], ["Si", 0.3927, 0.7739, 0.3179], ["Si", 0.0336, 0.2278, 0.7621], ["O", 0.3824, 0.6849, 0.767], ["O", 0.3117, 0.1994, 0.5217], ["Al", 0.4922, 0.7748, 0.8098], ["O", 0.3902, 0.6726, 0.5416], ["O", 0.7888, 0.392, 0.3507], ["O", 0.9324, 0.5753, 0.8289], ["O", 0.507, 0.7264, 0.4281], ["O", 0.9153, 0.0101, 0.6729], ["O", 0.5139, 0.8072, 0.6135], ["O", 0.6567, 0.1586, 0.5154], ["Si", 0.5378, 0.3162, 0.4177], ["O", 0.1369, 0.2246, 0.5695], ["Si", 0.6671, 0.1723, 0.4592], ["Si", 0.8646, 0.9149, 0.297], ["O", 0.2354, 0.2984, 0.46], ["O", 0.3297, 0.448, 0.8274], ["Si", 0.8317, 0.2506, 0.8022], ["Si", 0.4493, 0.2261, 0.7529], ["H", 0.8519, 0.601, 0.2203], ["H", 0.2627, 0.9811, 0.204], ["H", 0.94, 0.025, 0.2291], ["H", 0.1673, 0.6552, 0.2058], ["H", 0.3928, 0.8917, 0.7967], ["H", 0.8788, 0.313, 0.8755], ["H", 0.9289, 0.0885, 0.8712], ["H", 0.5563, 0.5483, 0.8868]]}, "definitions": "The barrier for holes is the channel's valence edge less the insulator's, and that for electrons is the insulator's conduction edge less the channel's. By our own rule, the glass's valence edge passes over one filled level for every 20 anions, which in oxides usually puts it 0.2 to 0.7 eV under the highest, and with nitrogen can put it further. Its conduction edge passes over up to as many empty levels that are spread over fewer than ten atoms.", "run_times": ["r²SCAN and HSE06 on the channel in our DFT code, 2 runs (3 to 12 atoms): 17 to 235 s each on 16 vCPUs (AMD EPYC, Intel Xeon).", "melt, quench and vibrations of the glass with PET-MAD, 6 runs (116 atoms): 2,184 to 2,346 s each on 4 vCPUs (AMD EPYC).", "r²SCAN relaxation of the glass in our DFT code, 6 runs (116 atoms): 107 to 225 s each on 16 vCPUs (AMD EPYC, Intel Xeon).", "levels of the glass in our DFT code, once with HSE06 and twice with dielectric-dependent PBE0, 6 runs (116 atoms): 189 to 423 s each on 16 vCPUs (AMD EPYC).", "melt and quench of the film with PET-MAD, 16 runs (186 atoms): 1,170 to 4,324 s each on 4 vCPUs (AMD EPYC, Intel Xeon).", "relaxation of the sheet on the film with PET-MAD and D3, 16 runs (222 atoms): 430 to 1,488 s each on 4 vCPUs (AMD EPYC, Intel Xeon).", "r²SCAN+rVV10 relaxation of the stack in our DFT code, 16 runs (222 atoms): 100 to 202 s each on 16 vCPUs (AMD EPYC, Intel Xeon)."]}